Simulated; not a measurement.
{"reaction": "[TaO(OH)₄(H₂O)]⁻ + C₆H₆O₂ ⇌ [TaO(C₆H₄O₂)(OH)₂(H₂O)]⁻ + 2 H₂O", "what": "Exchange of hydroxide, oxide or water for C₆H₆O₂, to give Ta(V) with 1 × catecholate, at a net charge of −1", "ligand": {"name": "catecholate", "as_a_neutral_molecule": "C₆H₆O₂", "SMILES_without_its_movable_protons,_and_with_its_donors_numbered": "[O-:1]c1ccccc1[O-:2]"}, "about": "An equilibrium in water at 25 °C and infinite dilution, of the sort that decides what wet etches, cleans and polishes dissolve and keep in solution. A complex here has one central atom, and is given in its lowest form found, with whatever number of bound waters that has. Ions and ligands are crossed to fill series, so many of these species would really precipitate, polymerise or react further, or form too slowly to be seen, and none of that is considered.", "series": ["Exchange of hydroxide, oxide or water for C₆H₆O₂, to give M(V) with 1 × catecholate, at a net charge of −1", "Exchange of hydroxide, oxide or water for L, with a charge of 0, to give Ta(V) with 1 × L, at a net charge of −1", "Exchange of hydroxide, oxide or water for C₆H₆O₂, to give Ta(V) with n × catecholate, at a net charge of −1", "Exchange of hydroxide, oxide or water for C₆H₆O₂, to give Ta(V) with 1 × catecholate, at a net charge of q"], "method": {"solvent": "There are two models of the water, both inside a continuum. The fuller one gives each solute 12 explicit outer waters, beyond any that are bound to its centre. The other has no outer waters. The continuum has no hydrogen bonds, and hydrates small or highly charged ions too weakly, so without outer waters a reaction that neutralises charge is often too favourable by many powers of ten.", "structures": "The learned potential OrbMol-v2, with a cheap continuum and corrections from DFT, searched the number of bound waters, the donors, the protons' places, the shape and the conformation. The lowest forms were then relaxed in B3LYP-D4 by PySCF, in C-PCM water with SMD's radii, with def2-SVP on H to F, def2-TZVP on heavier atoms (less the main groups' f functions), and diffuse functions on N, chalcogens and halogens. They were ranked by their free energy in ωB97M-V, the main method, less 8 kJ/mol for each bound water, which is our estimate of its gain from outer waters. The lowest was given outer waters, as were any close second and any likely form with one or two more bound waters, which may last only among outer ones. The lowest of those was then taken, by that method and the potential's vibrations, or by DFT's own where those were in doubt. It's used in every method. The model with no outer waters uses the form from which that cluster was begun, which needn't be its own lowest. Except under its clusters, a species is described below as it is with no outer waters.", "outer_waters": "The learned potential searched about 250 arrangements of the outer waters on that form, and B3LYP-D4 relaxed the whole of the likeliest cluster in which the solute keeps its protons and ligands. Its vibrations are from one-sided differences of DFT's forces, less the potential's estimate of their anharmonic error. A solute X has the chemical potential of X(H₂O)₁₂, less that of (H₂O)₁₂ at a twelfth of the liquid's concentration. One minimum so stands for the liquid's many arrangements. Bound waters may come off as it relaxes, which leaves more than 12 outer ones, and those further ones are subtracted at water's own chemical potential. The solute's conformation isn't searched again among the waters, so it may keep an inner hydrogen bond that they would really open. A free ligand, or an ion with only water's ligands, usually has the mean of two or three independent searches. Any CCSD(T) value with outer waters is ωB97M-V's, plus what CCSD(T) changes in the reaction without them, in which each proton is for this counted as H₃O⁺ less H₂O. There is none if a species has another form among the waters.", "free_energies": "All methods share the terms for nuclear motion: a rigid rotor with B3LYP-D4's unscaled harmonic vibrations, from differences of its forces, with Grimme's free-rotor entropy for modes under about 100 cm⁻¹. Small imaginary wavenumbers, which waters' nearly free turns often give, count as real. The terms include the spin's multiplicity and the symmetry number, which for a complex and its clusters is that of its donors on the nearest ideal polyhedron, halved if it's chiral and its ligand isn't. A linear complex has the whole molecule's, if that is larger. Other forms, conformers and orbital degeneracy aren't counted. Solutes are at 1 mol/L, and water is the pure liquid.", "stand_ins": "So it searched again, with a closed-shell element standing in for the centre, for the forms and outer waters of [TaO(OH)₄(H₂O)]⁻, and for the forms and outer waters of [TaO(C₆H₄O₂)(OH)₂(H₂O)]⁻. DFT relaxed both results with the real element, and the second was taken if it was clearly lower or a new form.", "energies": "Final energies are single points by PySCF, in the def2-TZVPD basis with density fitting, in SMD's continuum of water at 25 °C, with SMD18's radii for Br and I and at least 2 Å for each metal. Elements past Kr have def2's scalar-relativistic core potentials, and there is no other relativity, no spin–orbit coupling and no counterpoise correction. The second continuum is C-PCM, with 1.2 times the van der Waals radii (1.32 Å for H, and at least 2.4 Å for metals) and no surface tensions. The values in a vacuum are on the same structures. There most ions with two or more negative charges don't bind their last electrons, which only the basis holds in. CCSD(T) is a composite estimate of its basis limit in a vacuum, with ωB97M-V's solvation energy added: Hartree–Fock in quadruple zeta, MP2's correlation extrapolated from triple and quadruple zeta (both by PySCF), and Psi4's DLPNO-CCSD(T) less its local MP2 in triple zeta, with its normal cut-offs, but for a tight one on pairs and looser ones on triples. The bases are jun-cc-pV(n+d)Z for H, B to F and Al to Cl, cc-pwCVnZ for the d block, and aug-cc-pwCVnZ less its highest diffuse shell for the heavier p block, with core potentials from Cu on. The d block's outer cores and the heavier p block's d shells are correlated, and other cores are frozen. On 14 small reactions of ours, the local approximation was 0.014 eV (0.6% of their mean size) from canonical CCSD(T) on average, and at most 0.04 eV (3%), and bound every complex a little too weakly. The local approximation can err more for a metal's oxo ions than for other species. On seven such reactions it was within 0.04 eV of canonical CCSD(T) for four, and off by 1.0, 2.2 and 2.3 powers of ten for the rest, the last being for HMnO₄'s pKa with no outer waters, which it puts at −2.0 against the canonical −4.3 (about 50% off).", "water": "With outer waters, a water molecule's chemical potential is the step from (H₂O)₁₂ to (H₂O)₁₃, by the means of about 16 searches of each. Without them, it's that of one molecule in the continuum, at 55.34 mol/L.", "properties": "Charges, spins and Wiberg's bond orders are of ωB97M-V's orbitals in SMD, in intrinsic atomic orbitals that are built on the free atoms' Hartree–Fock orbitals. The frontier levels are that calculation's too, where the lowest empty one is often a diffuse state, and the dipole is about the centre of mass.", "tests": "Of 464 species that were searched again with twice the starts, 13 came out over 14 kJ/mol lower with outer waters, which is 2.5 powers of ten in a constant, and 13 as much higher. The largest fall was 25 kJ/mol. Of 925 searches of outer waters on ions that had several, 1 ended over 25 kJ/mol above their middle one, or the lower of two. Such a stray is left out, but wouldn't be noticed in a complex with a ligand, which nearly always has only one. In 189 reactions with no outer waters, ωB97M-V/def2-QZVPPD was 2.9 kJ/mol from the main method on average (4.2% of their free energies' mean size). In 189 reactions with no outer waters, ωB97M-V by Psi4 was 0.9 kJ/mol from the main method on average (1.3% of their free energies' mean size).", "runs": "The runs below include those on rival forms, whose warnings needn't apply to the forms that are used."}, "results": [{"model": "with 12 outer waters", "equation": "[TaO(OH)₄(H₂O)]⁻ + C₆H₆O₂ ⇌ [TaO(C₆H₄O₂)(OH)₂(H₂O)]⁻ + 2 H₂O", "known_error": "We found too few measured constants of this sort to check it. As a rough guide, this is the check of our binding constants. Against 553 binding constants that were measured, or follow from measured constants, ωB97M-V's values with 12 outer waters were 2.5 powers of ten off on average (50% of their mean size), with a mean error of +1.8.", "scatter": "Independent searches of one solute's outer waters scatter by about 6 kJ/mol, which here is a standard deviation of about 1.4 in the value.", "log₁₀ K of exchange": {"ωB97M-V": 7.8, "PBE0-D3(BJ)": 10.1, "r²SCAN-D4": 8.8, "CCSD(T)": 9.5}, "agreement": "The 4 methods agree in sign, and span 2.3, or 29% of ωB97M-V's value. They share the structures and the model of the water, whose errors aren't in that spread."}, {"model": "with no outer waters", "equation": "[TaO(OH)₄(H₂O)]⁻ + C₆H₆O₂ ⇌ [TaO(C₆H₄O₂)(OH)₂(H₂O)]⁻ + 2 H₂O", "known_error": "We found too few measured constants of this sort to check it. As a rough guide, this is the check of our binding constants. Against 553 binding constants that were measured, or follow from measured constants, ωB97M-V's values with no outer waters were 9.3 powers of ten off on average (185% of their mean size), with a mean error of +9.3.", "log₁₀ K of exchange": {"ωB97M-V": 9.0, "PBE0-D3(BJ)": 9.8, "r²SCAN-D4": 9.6, "LC-ωPBE-D3(BJ)": 9.5, "CCSD(T)": 10.7}, "agreement": "The 5 methods agree in sign, and span 1.7, or 19% of ωB97M-V's value. They share the structures and the model of the water, whose errors aren't in that spread.", "in_another_continuum": {"ωB97M-V in C-PCM": 9.4}}], "free_energy's_parts_kJ_per_mol": {"ωB97M-V energy in a vacuum": -70.7, "ωB97M-V SMD solvation": 27.1, "B3LYP-D4 nuclear motion, with spin and symmetry": -7.7, "total with no outer waters": -51.3, "ωB97M-V change to the model with outer waters": 6.7, "total with 12 outer waters": -44.5}, "second_search": {"about": "The species were searched again, with twice the starts and other random numbers, and their outer waters once more. The record's other values are the first search's.", "equation": "[Ta(OH)₆]⁻ + C₆H₆O₂ ⇌ [TaO(C₆H₄O₂)(OH)₂(H₂O)]⁻ + 2 H₂O", "ωB97M-V's log₁₀ K of exchange": {"with 12 outer waters": 9.2, "with no outer waters": 8.3}, "ωB97M-V_free_energy_above_the_first_search's_form_with_no_outer_waters_kJ_per_mol": {"[TaO(OH)₄(H₂O)]⁻": -2.4, "C₆H₆O₂": -0.1, "[TaO(C₆H₄O₂)(OH)₂(H₂O)]⁻": 1.1}}, "species": [{"species": "[TaO(OH)₄(H₂O)]⁻", "spin": "singlet", "coordination_number": 6, "shape": "distorted octahedral", "opposite_each_other": ["H₂O and O", "OH and OH", "OH and OH"], "bonds_to_the_centre": [{"donor": "O", "B3LYP-D4_lengths_Å": [1.787], "ωB97M-V_bond_orders": [1.6]}, {"donor": "OH", "B3LYP-D4_lengths_Å": [1.994, 2.007, 2.034, 2.035], "ωB97M-V_bond_orders": [0.76, 0.73, 0.65, 0.65]}, {"donor": "H₂O", "B3LYP-D4_lengths_Å": [2.523], "ωB97M-V_bond_orders": [0.16]}], "ωB97M-V_charges_e": {"Ta": 1.88, "H₂O": 0.1, "OH, on average": -0.53, "O": -0.88}, "most_positive_proton": {"on": "O", "ωB97M-V_charge_e": 0.424, "B3LYP-D4_bond_length_Å": 0.97}, "ωB97M-V_levels_eV": {"highest filled": -10.027, "lowest empty": 0.773}, "ωB97M-V_dipole_D": 13.28, "ωB97M-V_SMD_solvation_energy_kJ_per_mol": -378.6, "CCSD_T1_diagnostic": 0.0188, "B3LYP-D4_zero_point_energy_kJ_per_mol": 201.5, "symmetry_number": 4, "searched": {"relaxations by the learned potential": 528, "constitutions ranked by DFT": 20, "forms that DFT began to relax": 14}, "other_forms": [{"form": "[Ta(OH)₆]⁻", "spin": "singlet", "shape": "octahedral", "donors": {"OH": 6}, "free_energy_above_it_with_no_outer_waters_kJ_per_mol": {"ωB97M-V": -2.2, "PBE0-D3(BJ)": 0.2, "r²SCAN-D4": -2.7, "LC-ωPBE-D3(BJ)": -3.8}}, {"form": "[TaO(OH)₄]⁻", "spin": "singlet", "shape": "trigonal bipyramidal", "donors": {"OH": 4, "O": 1}, "free_energy_above_it_with_no_outer_waters_kJ_per_mol": {"ωB97M-V": -0.4, "PBE0-D3(BJ)": -6.9, "r²SCAN-D4": -1.3, "LC-ωPBE-D3(BJ)": -3.8}}], "forms_compared_with_outer_waters": {"about": "Each is from its own search, and as DFT left it. Their free energies are by ωB97M-V and the learned potential's vibrations, and are unsure by about 10 kJ/mol. ", "forms": [{"form": "[TaO(OH)₄(H₂O)]⁻", "spin": "singlet", "shape": "octahedral", "donors": {"H₂O": 1, "OH": 4, "O": 1}, "free_energy_kJ_per_mol": 0}, {"form": "[Ta(OH)₆]⁻", "spin": "singlet", "shape": "octahedral", "donors": {"OH": 6}, "free_energy_kJ_per_mol": 18}]}, "its_clusters_with_outer_waters": [{"hydrogen_bonds_given_to_the_outer_waters": 6, "hydrogen_bonds_taken_from_them": 7, "ωB97M-V_charge_on_them_e": -0.27, "B3LYP-D4_bonds_to_the_centre_Å": {"O": [1.789], "OH": [1.971, 2.011, 2.039, 2.081], "H₂O": [2.426]}, "ωB97M-V_chemical_potential_less_that_with_no_outer_waters_kJ_per_mol": -10.8}, {"hydrogen_bonds_given_to_the_outer_waters": 4, "hydrogen_bonds_taken_from_them": 7, "ωB97M-V_charge_on_them_e": -0.29, "B3LYP-D4_bonds_to_the_centre_Å": {"O": [1.802], "OH": [1.969, 2.004, 2.025, 2.089], "H₂O": [2.365]}, "ωB97M-V_chemical_potential_less_that_with_no_outer_waters_kJ_per_mol": -11.0}]}, {"species": "C₆H₆O₂", "spin": "singlet", "the_ligands'_movable_protons_are_on": {"phenolic O": 2}, "most_positive_proton": {"on": "O", "ωB97M-V_charge_e": 0.426, "B3LYP-D4_bond_length_Å": 0.97}, "ωB97M-V_most_negative_donor's_charge_e": -0.57, "ωB97M-V_levels_eV": {"highest filled": -8.312, "lowest empty": 1.026}, "ωB97M-V_dipole_D": 3.54, "ωB97M-V_SMD_solvation_energy_kJ_per_mol": -33.1, "CCSD_T1_diagnostic": 0.0114, "B3LYP-D4_zero_point_energy_kJ_per_mol": 284.4, "symmetry_number": 1, "searched": {"relaxations by the learned potential": 132, "constitutions ranked by DFT": 1, "forms that DFT began to relax": 2}, "its_clusters_with_outer_waters": [{"hydrogen_bonds_given_to_the_outer_waters": 2, "hydrogen_bonds_taken_from_them": 3, "ωB97M-V_charge_on_them_e": 0.05, "ωB97M-V_chemical_potential_less_that_with_no_outer_waters_kJ_per_mol": 5.6}, {"hydrogen_bonds_given_to_the_outer_waters": 2, "hydrogen_bonds_taken_from_them": 3, "ωB97M-V_charge_on_them_e": 0.03, "ωB97M-V_chemical_potential_less_that_with_no_outer_waters_kJ_per_mol": 10.7}, {"hydrogen_bonds_given_to_the_outer_waters": 2, "hydrogen_bonds_taken_from_them": 3, "ωB97M-V_charge_on_them_e": 0.04, "ωB97M-V_chemical_potential_less_that_with_no_outer_waters_kJ_per_mol": 4.7}]}, {"species": "[TaO(C₆H₄O₂)(OH)₂(H₂O)]⁻", "spin": "singlet", "coordination_number": 6, "shape": "distorted octahedral", "opposite_each_other": ["H₂O and O", "OH and phenolic O of C₆H₄O₂", "OH and phenolic O of C₆H₄O₂"], "bonds_to_the_centre": [{"donor": "phenolic O of C₆H₄O₂", "B3LYP-D4_lengths_Å": [2.074, 2.074], "ωB97M-V_bond_orders": [0.57, 0.57]}, {"donor": "O", "B3LYP-D4_lengths_Å": [1.782], "ωB97M-V_bond_orders": [1.64]}, {"donor": "OH", "B3LYP-D4_lengths_Å": [1.978, 1.978], "ωB97M-V_bond_orders": [0.79, 0.79]}, {"donor": "H₂O", "B3LYP-D4_lengths_Å": [2.492], "ωB97M-V_bond_orders": [0.17]}], "ωB97M-V_charges_e": {"Ta": 1.87, "C₆H₄O₂": -1.21, "O": -0.85, "H₂O": 0.11, "OH, on average": -0.47}, "most_positive_proton": {"on": "O", "ωB97M-V_charge_e": 0.427, "B3LYP-D4_bond_length_Å": 0.971}, "ωB97M-V_levels_eV": {"highest filled": -7.656, "lowest empty": 0.801}, "ωB97M-V_dipole_D": 12.88, "ωB97M-V_SMD_solvation_energy_kJ_per_mol": -323.0, "CCSD_T1_diagnostic": 0.0174, "B3LYP-D4_zero_point_energy_kJ_per_mol": 365.2, "symmetry_number": 1, "searched": {"relaxations by the learned potential": 1056, "constitutions ranked by DFT": 96, "forms that DFT began to relax": 26}, "other_forms": [{"form": "[Ta(C₆H₄O₂)(OH)₄]⁻", "spin": "singlet", "shape": "octahedral", "donors": {"phenolic O of C₆H₄O₂": 2, "OH": 4}, "free_energy_above_it_with_no_outer_waters_kJ_per_mol": {"ωB97M-V": -3.0, "PBE0-D3(BJ)": -1.3, "r²SCAN-D4": -3.5, "LC-ωPBE-D3(BJ)": -4.1}}, {"form": "[TaO(C₆H₄O₂)(OH)₂]⁻", "spin": "singlet", "shape": "square pyramidal", "donors": {"phenolic O of C₆H₄O₂": 2, "OH": 2, "O": 1}, "free_energy_above_it_with_no_outer_waters_kJ_per_mol": {"ωB97M-V": 8.4, "PBE0-D3(BJ)": 1.7, "r²SCAN-D4": 8.3, "LC-ωPBE-D3(BJ)": 4.7}}], "B3LYP-D4_harmonic_wavenumbers_cm⁻¹": "45i 53 85 102 136 159 179 190 217 222 227 238 261 270 307 310 336 383 461 463 516 536 562 568 580 609 630 652 669 755 760 824 861 869 877 943 986 1034 1104 1143 1220 1282 1283 1378 1478 1513 1579 1628 1630 3169 3178 3185 3193 3753 3816 3818 3828", "B3LYP-D4_atoms_Å": "Ta 0.000 0.000 0.000; O -1.812 -0.901 -0.450; C -2.932 -0.335 0.042; C -4.232 -0.779 -0.204; C -5.314 -0.092 0.376; C -5.092 1.024 1.188; C -3.784 1.476 1.438; C -2.708 0.797 0.866; O -1.410 1.124 1.025; H -4.394 -1.652 -0.842; H -6.334 -0.436 0.185; H -5.939 1.553 1.634; H -3.599 2.347 2.071; O 0.639 -1.061 1.281; O -0.789 1.490 -1.836; O 1.255 1.515 0.208; O 0.767 -0.924 -1.571; H 1.099 2.353 -0.251; H -1.191 2.307 -1.499; H -1.487 1.071 -2.365; H 0.493 -0.680 -2.467", "forms_compared_with_outer_waters": {"about": "Each is from its own search, and as DFT left it. Their free energies are by ωB97M-V and the learned potential's vibrations, and are unsure by about 10 kJ/mol. ", "forms": [{"form": "[TaO(C₆H₄O₂)(OH)₂(H₂O)]⁻", "spin": "singlet", "shape": "octahedral", "donors": {"phenolic O of C₆H₄O₂": 2, "O": 1, "H₂O": 1, "OH": 2}, "free_energy_kJ_per_mol": 0}, {"form": "[Ta(C₆H₄O₂)(OH)₄]⁻", "spin": "singlet", "shape": "octahedral", "donors": {"phenolic O of C₆H₄O₂": 2, "OH": 4}, "free_energy_kJ_per_mol": 5}]}, "its_clusters_with_outer_waters": [{"hydrogen_bonds_given_to_the_outer_waters": 4, "hydrogen_bonds_taken_from_them": 6, "ωB97M-V_charge_on_them_e": -0.13, "B3LYP-D4_bonds_to_the_centre_Å": {"phenolic O of C₆H₄O₂": [2.085, 2.099], "O": [1.794], "OH": [1.962, 1.962], "H₂O": [2.405]}, "ωB97M-V_chemical_potential_less_that_with_no_outer_waters_kJ_per_mol": -15.2}], "the_first_cluster's_B3LYP-D4_atoms_Å": "Ta 0.000 0.000 0.000; O -1.335 -1.146 -1.144; C -2.637 -1.109 -0.796; C -3.671 -1.704 -1.521; C -4.993 -1.582 -1.055; C -5.265 -0.876 0.119; C -4.226 -0.278 0.852; C -2.914 -0.394 0.393; O -1.827 0.135 0.996; H -3.441 -2.260 -2.434; H -5.807 -2.045 -1.618; H -6.294 -0.785 0.476; H -4.433 0.274 1.772; O 0.782 -1.289 0.972; O -1.029 1.772 -1.259; O 0.687 1.539 1.004; O 1.168 -0.037 -1.576; H 0.551 2.499 0.815; H -1.561 2.415 -0.724; H -1.611 1.474 -1.999; H 0.837 0.260 -2.462; O 1.292 1.199 3.642; H 1.132 1.340 2.674; H 1.043 0.256 3.775; O -0.669 2.870 4.480; H 0.063 2.234 4.257; H -0.959 2.620 5.370; O 1.924 -2.546 -2.475; H 1.149 -3.072 -2.169; H 1.750 -1.652 -2.093; O -2.513 0.872 -3.376; H -3.108 1.493 -3.825; H -3.086 0.159 -3.045; O 1.063 -1.932 -5.006; H 0.350 -2.553 -5.217; H 1.400 -2.223 -4.118; O 0.951 3.506 -2.170; H 0.251 2.841 -1.975; H 0.575 4.068 -2.864; O 0.592 -1.513 3.648; H -0.345 -1.640 3.862; H 0.627 -1.494 2.654; O -2.565 2.247 2.569; H -2.241 1.430 2.120; H -1.889 2.468 3.253; O 0.416 4.249 0.485; H -0.565 4.224 0.435; H 0.696 4.166 -0.454; O 0.231 0.548 -4.085; H -0.739 0.576 -3.963; H 0.427 -0.328 -4.492; O -2.280 3.620 0.301; H -2.465 3.191 1.184; H -3.082 4.101 0.050; O -0.468 -3.682 -1.605; H -0.988 -4.036 -2.341; H -0.822 -2.768 -1.460"}], "run_times": ["a search by a learned potential (OrbMol-v2, with a cheap continuum), with single points by B3LYP-D4 in C-PCM water in PySCF, 4 runs (3 to 27 atoms): 18 to 505 s each on 8 vCPUs (AMD EPYC, Intel Xeon).", "relaxation of the likeliest forms by B3LYP-D4 in C-PCM water, in PySCF, 16 runs (13 to 24 atoms): 68 to 1,392 s each on 8 vCPUs (AMD EPYC, Intel Xeon).", "a search by a learned potential (OrbMol-v2, with a cheap continuum), with single points and forces by B3LYP-D4 in C-PCM water in PySCF, 3 runs (16 to 27 atoms): 181 to 1,189 s each on 8 vCPUs (AMD EPYC, Intel Xeon).", "a search by a learned potential (OrbMol-v2, with a cheap continuum and a closed-shell stand-in for the centre), with single points by B3LYP-D4 in C-PCM water in PySCF, 2 runs (13 to 24 atoms): 87 to 475 s each on 8 vCPUs (AMD EPYC).", "a search by a learned potential (OrbMol-v2, with a cheap continuum and a closed-shell stand-in for the centre), with single points and forces by B3LYP-D4 in C-PCM water in PySCF, 3 runs (16 to 27 atoms): 122 to 1,003 s each on 8 vCPUs (AMD EPYC).", "relaxation of the likeliest forms by B3LYP-D4 in C-PCM water, in PySCF, 5 runs (3 to 14 atoms): 17 to 74 s each on 4 vCPUs (AMD EPYC, Intel Xeon).", "vibrations by B3LYP-D4 in C-PCM water, in PySCF, 5 runs (3 to 14 atoms): 5 to 352 s each on 4 vCPUs (AMD EPYC, Intel Xeon).", "def2-TZVPD single points in PySCF, in four functionals in SMD water, and in ωB97M-V also in C-PCM and a vacuum, 32 runs (3 to 21 atoms): 11 to 1,129 s each on 4 vCPUs (AMD EPYC, Intel Xeon).", "vibrations by B3LYP-D4 in C-PCM water, in PySCF, 9 runs (13 to 21 atoms): 120 to 783 s each on 16 vCPUs (AMD EPYC, Intel Xeon).", "a search for forms with more bound waters by a learned potential (OrbMol-v2, with a cheap continuum), with single points by B3LYP-D4 in C-PCM water in PySCF, 4 runs (16 to 24 atoms): 44 to 89 s each on 8 vCPUs (AMD EPYC).", "a search of outer waters by a learned potential (OrbMol-v2, with a cheap continuum), 13 runs (49 to 57 atoms): 757 to 1,595 s each on 32 vCPUs (AMD EPYC).", "relaxation with outer waters by B3LYP-D4 in C-PCM water, in PySCF, 22 runs (49 to 57 atoms): 463 to 1,564 s each on 16 vCPUs (AMD EPYC, Intel Xeon).", "a search of outer waters by a learned potential (OrbMol-v2, with a cheap continuum), with a closed-shell stand-in for the centre, 9 runs (49 to 57 atoms): 627 to 1,779 s each on 32 vCPUs (AMD EPYC, Intel Xeon).", "def2-TZVPD single points in PySCF, in three functionals in SMD water, 9 runs (49 to 50 atoms): 748 to 1,106 s each on 16 vCPUs (AMD EPYC, Intel Xeon).", "vibrations with outer waters by B3LYP-D4 in C-PCM water, in PySCF, 20 runs (49 to 57 atoms): 1,084 to 3,702 s each on 32 vCPUs (AMD EPYC, Intel Xeon).", "def2-TZVPD single points in PySCF, in four functionals in SMD water, and in ωB97M-V also in C-PCM and a vacuum, 7 runs (24 atoms): 552 to 1,009 s each on 8 vCPUs (AMD EPYC, Intel Xeon).", "def2-TZVPD single points in PySCF, in three functionals in SMD water, 4 runs (57 atoms): 1,140 to 1,378 s each on 32 vCPUs (AMD EPYC, Intel Xeon).", "a search by a learned potential (OrbMol-v2, with a cheap continuum), with single points by B3LYP-D4 in C-PCM water in PySCF, 3 runs (14 to 27 atoms): 124 to 534 s each on 16 vCPUs (AMD EPYC).", "a search by a learned potential (OrbMol-v2, with a cheap continuum), with single points and forces by B3LYP-D4 in C-PCM water in PySCF, 3 runs (16 to 27 atoms): 184 to 913 s each on 16 vCPUs (AMD EPYC).", "a search by a learned potential (OrbMol-v2, with a cheap continuum and a closed-shell stand-in for the centre), with single points by B3LYP-D4 in C-PCM water in PySCF, 2 runs (13 to 27 atoms): 99 to 571 s each on 16 vCPUs (AMD EPYC).", "a search by a learned potential (OrbMol-v2, with a cheap continuum and a closed-shell stand-in for the centre), with single points and forces by B3LYP-D4 in C-PCM water in PySCF, 3 runs (16 to 27 atoms): 85 to 1,083 s each on 16 vCPUs (AMD EPYC, Intel Xeon).", "relaxation of the likeliest forms by B3LYP-D4 in C-PCM water, in PySCF (27 atoms): 892 s on 16 vCPUs (AMD EPYC)."]}